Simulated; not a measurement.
{"formula": "AgAlCl4", "space_group": "I-4", "property": "band gap under pressure", "method": {"name": "r²SCAN+rVV10, from cells of slightly less and more volume with the shape and atoms relaxed, at 0 K", "program": "dft", "known_error": "In our tests of r²SCAN on nine mostly stiff crystals without moments, the gap's dE/d ln V was on average 1.0 eV from the measured one and its dE/dP 7 meV per GPa, though a soft crystal's error per GPa can be many times that."}, "notes": ["The remaining notes are on the crystal's structure and ground state.", "r²SCAN+rVV10 puts Cu's and Ag's filled d levels too high, so such a compound's gap is typically 1 to 2 eV too narrow, and can close."], "caution": "Some of these results are doubtful; see the notes after them.", "structure": {"cell": {"a": 5.56, "c": 10.304}, "sites": [["Ag", "2a", 0, 0, 0], ["Al", "2c", 0, 0.5, 0.25], ["Cl", "8g", 0.1994, 0.2487, 0.3664]], "relaxed_in": "r²SCAN+rVV10", "starting_structure": "a calculated one, made by putting other elements into a structure from the Materials Project or the Crystallography Open Database and relaxing it with the learned potential PET-OMat"}, "values": {"gap_slope_with_pressure_meV_per_GPa": -39.1, "gap_slope_with_log_volume_eV": 0.51, "least_direct_gap_slope_with_log_volume_eV": 0.44, "hydrostatic_bulk_modulus_GPa": 13.1}, "ground_state": {"method": "r²SCAN+rVV10", "program": "dft", "energy_above_hull_meV_per_atom": 14, "band_gap_eV": 4.1, "magnetic_order": "none"}, "notes_on_the_results": {"notes": ["With 2% less and more volume (steps of 0.02 in ln V), and the shape and atoms relaxed, the pressure changes by +0.28 and −0.24 GPa, which is a bulk modulus of 13.1 GPa. Each 1% of volume changes a by 0.45% and c by 0.10%.", "The r²SCAN+rVV10 gap changes by −10 meV when squeezed and by +11 meV when stretched, so dE/d ln V is 0.51 eV and dE/dP is −39.1 meV per GPa.", "The least direct gap changes by −8 meV when squeezed and by +9 meV when stretched, so its dE/d ln V is 0.44 eV and its dE/dP is −33.4 meV per GPa.", "A slope of under 1 eV in the volume is within the method's error, so even its sign is unsure.", "The remaining notes are on the crystal's structure and ground state.", "The crystal lies 14 meV per atom above another structure of this formula, one from our own calculations in space group P2_1/c."]}, "run_times": {"this_property": ["r²SCAN+rVV10 relaxation in a fixed cell, 7 runs (6 atoms, 245 k-points): from 4 s (1 step) to 12 s (2 steps) on 16 vCPUs, summing to 61 s.", "r²SCAN+rVV10 single point with band energies, 3 runs (6 atoms, 4×4×4 k-mesh): from 11 s (bands at 25 k-points) to 15 s (bands at 45 k-points) on 4 vCPUs (Intel Xeon), summing to 38 s.", "Together these used 19 vCPU-minutes."]}}